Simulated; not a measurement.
{"step": "SiH2F2* → SiH2F* + F*", "face": "tetragonal MoSi₂(110)", "about": "Part of a network of reactions for the thermal atomic layer deposition of MoSi2 on itself. The slab was cut from the crystal at rev-vdW-DF2's lattice (a = 3.215, c = 7.867 Å), and is 6.8 Å thick, with its lowest 50% of atoms held and Mo and Si outermost. In rev-vdW-DF2 its surface energy is 8% above that of the lowest face that was tried, (112), at chemical potentials midway between those of the film's equilibria with its two neighbouring solids. In rev-vdW-DF2's tests of this slab with Cl, CO and an adatom, a finer k-mesh than the energies' moved an energy of adsorption by up to 0.005 eV (0.2%), a wider cell (where the site was the same) by 0.007 eV (0.3%), and more held layers by 0.04 eV (2.1%), where the percentages are of those energies' mean size. The film is taken to be this form of the crystal, though it may grow in another, or be amorphous.", "method": "Plane-wave PAW DFT in our DFT code. rev-vdW-DF2 made the structures and vibrations, from starts that learned potentials proposed, and r²SCAN+rVV10, optB88-vdW and RPBE are single points on those structures. optB88-vdW is close kin to rev-vdW-DF2, so their agreement shows little, and RPBE has no dispersion, so it binds large fragments too weakly. A star marks what is adsorbed. Each fragment is alone in its cell on a clean face, where a film that grows is crowded and rough. Energies are electronic, with no zero-point energy unless they say so. The slab is Mo28Si56, with its lowest 42 atoms held, in a cell of 1.25 nm² by 22.5 Å, with a dipole correction. Its k-mesh is 2×2 shifted for structures and 3×3 for energies, which are extrapolated from a Gaussian smearing of 0.2 eV. Each energy had a search for lower electronic states. rev-vdW-DF2's also tested for a magnet, and the other methods have spin only where it found one. Wavenumbers are with the slab held still, so by the reduced mass the stretch of a bond to one of its atoms is too low, by up to about half where that atom is much the lighter. Reactants and products are each at their lowest found, and apart, from runs that aren't among those timed here. For a metal complex that any cycle doses, a whole silane, H2, O2, O3 and N2O, that is only among the forms in which it lands from the gas. Free molecules and solids were relaxed in rev-vdW-DF2 too, in cells and meshes of their own, and each method has one cutoff for them and the slab. Atoms count as bonded within 1.22 times the sum of their covalent radii plus 0.1 Å, and hollows of different stacking aren't told apart.", "search": "The learned potential PET-MAD began 18 scans and 40 guesses with the bonds half made, and refined the lowest, which it also tried at 24 other places. Another learned potential climbed from 32 copies of the lowest tops. DFT tried 1 of the lowest paths, and a lower one may exist. Moves between sites and conformers are taken to be faster than the step. One calculator jumped between all these structures, which is the likely cause of any warning on its trajectory's energy.", "known_errors": ["Against 15 barriers of small molecules on Ru, Rh, Ir and NiAl, derived from measurements (three are those of functionals that match molecular beams, one of them RPBE), the mean absolute error was 0.41 eV (46% of the mean size) in rev-vdW-DF2, 0.50 (55%) in r²SCAN+rVV10, 0.35 (39%) in optB88-vdW and 0.16 (18%) in RPBE. On average rev-vdW-DF2 put the 7 from the gas 0.56 eV (77%) too low, the 5 splittings on the surface 0.29 eV (31%) too low and the 3 recombinations 0.28 eV (22%) too high. In rev-vdW-DF2, 29 differences between them of over 0.2 eV (0.87 on average) were 58% off, and 86% had the right sign. So rev-vdW-DF2 missed our pass mark (0.2 eV and 25%, with differences under 50% off and 85% right in sign). RPBE met it. Trends between faces are barely tested. No measured case had a halogen, a precursor or a large ligand, or was on Mo or a silicide.", "A random 162 steps were searched again on PET-MAD alone, about three times as hard and from another seed. In rev-vdW-DF2 its top was over 0.1 eV lower (about 14% of a typical barrier) in 24, and that much higher in 11. Only 10 of the lower ones were converged saddles that lead to the products, and those were at most 0.5 eV lower.", "As a test of the program alone, VASP made r²SCAN+rVV10 single points on the same structures for 1099 steps of smaller fragments without spin. Its barriers differed from our DFT code's by a mean 0.004 eV (0.6% of their mean size), and by at most 0.03."], "outcome": "The top is a saddle that was converged on DFT's forces, with a negative curvature along its mode. DFT relaxations from its two sides gave the structures before and after it. Those could stop at 0.05 eV/Å, so either may be a shelf and no true minimum.", "top_above_the_reactants_eV": {"rev-vdW-DF2": 0.78, "r²SCAN+rVV10": 0.94, "optB88-vdW": 0.72, "RPBE": 0.81, "range": "0.22 eV, 27% of their mean size (0.22 eV without RPBE)"}, "top_above_the_free_molecule_eV": {"rev-vdW-DF2": -0.47, "r²SCAN+rVV10": -0.5, "optB88-vdW": -0.41, "RPBE": 0.25, "range": "0.75 eV, 184% of their mean size (0.09 eV without RPBE)", "signs": "differ, but only by RPBE's"}, "reaction_energy_eV": {"rev-vdW-DF2": 0.43, "r²SCAN+rVV10": 0.61, "optB88-vdW": 0.35, "RPBE": 0.38, "range": "0.26 eV, 59% of their mean size (0.26 eV without RPBE)", "signs": "agree"}, "rates": {"about": "By transition-state theory, at kT/h over the highest in free energy of the top and the two sides, with no tunnelling, diffusion or count of equivalent paths. Where two fragments meet, a constant is per site, and is to be multiplied by both coverages. The adsorbate's atoms vibrate harmonically on a rigid slab, with imaginary modes and those under 50 cm⁻¹ raised to that, which understates the entropy of what is loosely bound.", "°C": [200, 300, 400], "forward": {"rev-vdW-DF2_zero_point_change_to_the_top_eV": 0.02, "rev-vdW-DF2_prefactor_over_the_top_at_300_°C_per_s": "9.8e+12", "log10_rate_constant_per_s": {"rev-vdW-DF2": [4.4, 5.9, 7.0], "r²SCAN+rVV10": [2.8, 4.6, 5.9], "optB88-vdW": [5.0, 6.4, 7.4], "RPBE": [4.1, 5.7, 6.8], "range": [2.2, 1.8, 1.5], "range_without_RPBE": [2.2, 1.8, 1.5]}}, "backward": {"rev-vdW-DF2_zero_point_change_to_the_top_eV": -0.01, "rev-vdW-DF2_prefactor_over_the_top_at_300_°C_per_s": "5.2e+12", "log10_rate_constant_per_s": {"rev-vdW-DF2": [9.0, 9.7, 10.2], "r²SCAN+rVV10": [9.3, 9.9, 10.3], "optB88-vdW": [8.8, 9.5, 10.0], "RPBE": [8.1, 8.9, 9.5], "range": [1.2, 1.0, 0.8], "range_without_RPBE": [0.5, 0.4, 0.3]}}, "from_the_gas": {"about": "Of an ideal gas that is trapped at every collision, and then either leaves or takes this step, on 15 sites a nm².", "collisions_per_site_and_s_at_10_Pa": [9800.0, 8900.0, 8200.0], "log10_chance_per_collision": {"rev-vdW-DF2": [0.0, -0.1, -0.3], "r²SCAN+rVV10": [0.0, -0.1, -0.2], "optB88-vdW": [-0.1, -0.3, -0.6], "RPBE": [-6.5, -5.9, -5.5], "range": [6.5, 5.8, 5.3], "range_without_RPBE": [0.1, 0.2, 0.4]}}}, "in_rev-vdW-DF2": {"apart": {"SiH2F2*": "Si to 2 Mo and 2 Si; H to 1 Mo (×2)", "F*": "F to 1 Mo", "SiH2F*": "Si to 1 Mo and 2 Si; H to 1 Mo"}, "along_the_path": {"before": {"eV_against_the_top_on_the_structures_mesh": -0.44, "parting_Si2–F5_Å": 1.74, "bonded": "Si to 1 Mo and 2 Si; H to 1 Mo; F to 1 Mo"}, "top": {"eV_against_the_top_on_the_structures_mesh": 0.0, "parting_Si2–F5_Å": 2.33, "bonded": "Si to 1 Mo and 2 Si; H to 1 Mo; F to 1 Mo"}, "after": {"eV_against_the_top_on_the_structures_mesh": -0.26, "parting_Si2–F5_Å": 3.34, "bonded": "Si to 1 Mo and 2 Si; H to 1 Mo; F to 1 Mo"}}, "at_the_top": {"bonds_to_the_slab_Å": {"Si2–Si(s)": [2.5, 2.55], "Si2–Mo(s)": [2.68], "H4–Mo(s)": [1.86], "F5–Mo(s)": [2.05]}, "own_bonds_Å": {"F1–Si2": 1.62, "Si2–H3": 1.49, "Si2–H4": 1.69}, "bader_charge_e": -0.73, "bader_charges_e": {"F1": -0.85, "Si2": 2.0, "H3": -0.61, "H4": -0.55, "F5": -0.72}, "work_function_eV": {"clean": 4.45, "with_it": 4.95}, "d_band_centre_of_the_bonded_atoms_when_clean_eV": -0.11, "largest_move_of_a_slab_atom_Å": 0.18, "wavenumbers_cm-1": "168i 64 77 112 156 192 272 406 555 686 792 803 1213 1436 2141", "structure_Å": "F1 0.00 0.00 2.96; Si2 1.25 -0.20 1.95; H3 2.38 -0.68 2.79; H4 1.70 1.42 1.81; F5 0.77 -2.49 2.04; Si(s) 2.57 -0.91 -0.12; Si(s) -0.17 -0.38 -0.10; Mo(s) 1.62 1.55 -0.04; Mo(s) 0.77 -2.84 0.02"}}, "doubts": ["Some of these results are doubtful; see the notes after them."], "notes_on_the_results": {"doubts": ["On PET-MAD the molecule broke as it landed in 38 of 112 tries, so it probably also has a faster way to split than this one."]}, "run_times": ["a search for a fragment's poses with the learned potential PET-MAD (89 atoms): 1,207 s on 16 vCPUs (Intel Xeon).", "a search for a step's saddles with the learned potential PET-MAD (89 atoms): 2,200 s on 16 vCPUs (AMD EPYC).", "rev-vdW-DF2 search for a saddle and its ends in our DFT code, with the learned potential PET-MAD choosing the steps (89 atoms): 460 s on 16 vCPUs (AMD EPYC).", "rev-vdW-DF2 relaxation of a slab in our DFT code (84 atoms): 23 s on 16 vCPUs (AMD EPYC).", "rev-vdW-DF2 single point on a slab in our DFT code, with a search for lower electronic states, 3 runs (84 to 89 atoms): 35 to 721 s each on 16 vCPUs (AMD EPYC, Intel Xeon).", "r²SCAN+rVV10 single point on a slab in our DFT code, with a search for lower electronic states, 2 runs (84 to 89 atoms): 144 to 251 s each on 16 vCPUs (AMD EPYC, Intel Xeon).", "optB88-vdW single point on a slab in our DFT code, with a search for lower electronic states, 2 runs (84 to 89 atoms): 63 to 74 s each on 16 vCPUs (Intel Xeon).", "RPBE single point on a slab in our DFT code, with a search for lower electronic states, 2 runs (84 to 89 atoms): 35 to 101 s each on 16 vCPUs (AMD EPYC, Intel Xeon).", "searches for saddles and their ends with a learned potential, and not DFT (89 atoms): 7 s on one shared H100.", "rev-vdW-DF2 force constants of an adsorbate by finite differences in our DFT code (89 atoms): 452 s on 16 vCPUs (Intel Xeon)."]}